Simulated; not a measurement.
{"formula": "Ce(SO4)2·4H2O", "space_group": "Fddd", "property": "electronic permittivity and Born charges", "method": {"name": "HSE06 perturbation theory, with the ions held, on the structure from r²SCAN+rVV10", "program": "dft", "known_error": "In our tests of HSE06 on 19 crystals without moments, the electronic permittivity was typically 2% from the measured one, and at worst 35% too low, but no tested crystal was molecular or hydrogen-bonded."}, "notes": ["The indices and the reflectance, at normal incidence, hold well below the gap and above the vibrations, and the polarisability is by Clausius and Mossotti's relation. A single permittivity is a mean over directions, and the single index and the reflectance follow from the mean electronic permittivity. The principal indices are listed lowest first, and the birefringence is their spread.", "Tensors have x along a and y in the plane of a and b, and a Born tensor is that of the atom at its site's listed position, with a row for each direction of the field. An element's sites are numbered in the structure's order.", "The structure's stability wasn't tested in HSE06.", "The remaining notes are on the crystal's structure and ground state.", "The gap in r²SCAN+rVV10 is typically 20 to 30% too narrow, by our tests."], "caution": "Some of these results are doubtful; see the notes after them.", "values": {"electronic_permittivity": 3.01, "refractive_index": 1.74, "principal_refractive_indices": [1.656, 1.707, 1.839], "birefringence": 0.182, "reflectance_below_the_gap": 0.072, "electronic_polarisability_Å3_per_formula_unit": 21.5, "electronic_permittivity_tensor": [[2.74, 0, 0], [0, 3.38, 0], [0, 0, 2.91]], "born_charges_e": [{"site": "Ce", "mean": 5.87, "tensor": [[5.0, 0, 0], [0, 7.44, 0], [0, 0, 5.18]]}, {"site": "H1", "mean": 0.66, "tensor": [[0.83, -0.51, 0.01], [-0.34, 0.87, -0.02], [0.03, -0.11, 0.28]]}, {"site": "H2", "mean": 0.78, "tensor": [[0.39, -0.22, -0.35], [-0.09, 0.41, 0.24], [-0.09, 0.5, 1.53]]}, {"site": "S", "mean": 4.39, "tensor": [[3.81, -1.13, 0], [0.09, 5.36, 0], [0, 0, 3.99]]}, {"site": "O1", "mean": -1.69, "tensor": [[-1.89, 0.14, -0.65], [0.29, -1.32, -0.09], [-0.66, -0.05, -1.86]]}, {"site": "O2", "mean": -2.06, "tensor": [[-1.3, -1.12, 0.49], [-0.8, -3.37, 1.25], [0.38, 1.07, -1.5]]}, {"site": "O3", "mean": -1.35, "tensor": [[-1.19, 0.28, 0.56], [0.26, -1.14, -0.06], [0.44, 0.04, -1.74]]}]}, "measured": ["Measured on Ce(SO4)2(H2O)4 (phase not stated): refractive index 1.784 (at 589 nm, greatest principal value).", "Measured on Ce(SO4)2(H2O)4 (phase not stated): refractive index 1.654 (single crystal, least principal value, orange form).", "Measured on Ce(SO4)2(H2O)4 (phase not stated): refractive index 1.784 (single crystal, greatest principal value, orange form)."], "structure": {"origin_choice": 2, "cell": {"a": 5.504, "b": 12.199, "c": 26.688}, "sites": [["Ce", "8a", 0.125, 0.125, 0.125], ["H", "32h", 0.0535, 0.0042, 0.3045], ["H", "32h", 0.1228, 0.3485, 0.9781], ["S", "16g", 0.125, 0.125, 0.4319], ["O", "32h", 0.0931, 0.3589, 0.7128], ["O", "32h", 0.0999, 0.0274, 0.8511], ["O", "32h", 0.1064, 0.3151, 0.3053]], "relaxed_in": "r²SCAN+rVV10", "starting_structure": "a calculated one from the Materials Project"}, "ground_state": {"method": "r²SCAN+rVV10", "program": "dft", "energy_above_hull_meV_per_atom": 0, "magnetic_order": "none"}, "notes_on_the_results": {"notes": ["Light that passes straight through the layers has indices of 1.656 and 1.839, which differ by 0.182.", "Where the gap without exact exchange is narrow or closed, as it is here, HSE06's electronic permittivity can be far off."]}, "run_times": {"this_property": ["HSE06 single point (46 atoms, 20 k-points): 2.6 min on 16 vCPUs (AMD EPYC).", "HSE06 DFPT permittivity and Born charges with their ground state (46 atoms, 20 k-points): 19 min on 32 vCPUs (AMD EPYC).", "Together these used 11 vCPU-hours."]}}